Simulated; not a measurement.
{"formula": "Y3IrPt2Sn3", "space_group": "P-62m", "property": "orbital make-up of the electronic states", "method": {"name": "r²SCAN, with Löwdin's projections of the states", "program": "our DFT code", "known_error": "In our tests on 61 crystals, our DFT code and VASP agreed within 0.05 eV on a centre and 1 point on a share nine times in ten, but another choice of orbitals often changes a share by 10 to 60% of itself, and typically moves a centre by 0.1 eV, or by 0.3 for an early metal's d and 0.7 for a metal's p."}, "notes": ["Our DFT code projects the states on free atoms' orbitals, made orthogonal by Löwdin's method, and our own script averages over energy, so counts and shares are approximate.", "A shell's centre is the mean energy of the middle 80% of its filled states, over all its element's atoms, and its marks are the means around their 10% and 90% points. Its count includes its share of the bonds, so a formally empty shell has one too.", "Energies are from the Fermi level, and states are counted down to −12 eV, or −17 for Y 4d, Sn 5s and Sn 5p. A shell may have gaps between its marks, so its centre is a mean and needn't be a level. Weight in a distant band can pull a mark far out, and the centre too.", "Densities of states are of both spins, and are converged to about 5%, except beside narrow peaks and in dips. Those at the Fermi level are averaged over about 0.1 eV, so beside a steep edge they take in its tail.", "The rest of the states lies in shells that aren't named, such as most elements' outer s, or in no orbital, as between the atoms. Most metals' empty p shells aren't projected on, so their neighbours' counts and shares take in part of that weight.", "The d shell of Y is wide enough to take in part of the neighbours' states, so its weight in the filled states and at the Fermi level can be too high.", "These states are calculated without spin–orbit coupling, which would split Ir 5d, Pt 5d and Sn 5p."], "structure": {"cell": {"a": 7.458, "c": 4.01}, "sites": [["Y", "3f", 0.4048, 0, 0], ["Ir", "1a", 0, 0, 0], ["Pt", "2d", "1/3", "2/3", 0.5], ["Sn", "3g", 0.7453, 0, 0.5]], "relaxed_in": "r²SCAN", "starting_structure": "a calculated one from the Open Quantum Materials Database"}, "values": {"filled_shells": {"Y 4d": {"electrons_per_atom": 2.1, "centre_eV": -2.62, "lower_mark_eV": -6.4, "upper_mark_eV": -0.3}, "Ir 5d": {"electrons_per_atom": 8.1, "centre_eV": -2.69, "lower_mark_eV": -4.6, "upper_mark_eV": -1.2}, "Pt 5d": {"electrons_per_atom": 9.0, "centre_eV": -3.45, "lower_mark_eV": -4.4, "upper_mark_eV": -2.3}, "Sn 5s": {"electrons_per_atom": 1.3, "centre_eV": -7.84, "lower_mark_eV": -9.7, "upper_mark_eV": -3.0}, "Sn 5p": {"electrons_per_atom": 2.9, "centre_eV": -3.01, "lower_mark_eV": -5.9, "upper_mark_eV": -0.4}}, "states_at_the_fermi_level_per_eV_per_atom": 0.39, "mean_states_per_eV_per_atom_in_ranges_from_the_fermi_level": {"−1.5 to 0 eV": 0.57, "−0.3 to 0 eV": 0.58, "0 to 0.3 eV": 0.33, "0 to 1.5 eV": 0.29}, "shares_at_the_fermi_level_percent": {"Y 4d": 40, "Sn 5p": 28, "Pt 5d": 9, "Ir 5d": 7, "Sn 5s": 1, "the rest": 16}, "states_at_the_fermi_level_per_eV_per_atom_of_its_element": {"Y 4d": 0.47, "Ir 5d": 0.23, "Pt 5d": 0.16, "Sn 5s": 0.01, "Sn 5p": 0.32}}, "ground_state": {"method": "r²SCAN", "program": "our DFT code", "energy_above_hull_meV_per_atom": 0, "magnetic_order": "none"}, "notes_on_the_results": {"notes": ["Within 1.5 eV of the Fermi level the density of states, per eV and atom and averaged over about 0.1 eV, is highest (0.88) at −0.35 eV. Within 1.5 eV of the Fermi level it is lowest (0.14) at +1.35 eV."]}, "run_times": {"this_property": ["Our DFT code, r²SCAN single point with density of states (9 atoms, 324 k-points, 1,600-point k-mesh for the density of states): 21 s on 16 vCPUs (AMD EPYC)."]}}